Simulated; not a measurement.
{"formula": "YCu4Al8", "space_group": "I4/mmm", "property": "vacancy", "of": {"defect": "Y vacancy", "charge": 0}, "method": {"name": "r²SCAN supercell, relaxed in a fixed cell", "program": "dft", "known_error": "In 25 pure metals the vacancy's energy was 0.3 eV from the measured one on average and up to 1.1 eV off; no alloy or metallic compound was checked, and of magnetic compounds only two oxides, whose O vacancies were 0.3 and 0.9 eV too high."}, "notes": ["It is in a supercell of 52 atoms that repeats every 10.1 Å.", "In the compound the chemical potential of Y is at most its element's, and wherever it is lower, the vacancy costs less by as much."], "caution": "Some of these results are doubtful; see the notes after them.", "structure": {"cell": {"a": 8.743, "c": 5.094}, "sites": [["Y", "2a", 0, 0, 0], ["Cu", "8f", 0.25, 0.25, 0.25], ["Al", "8i", 0.3484, 0, 0], ["Al", "8j", 0.2806, 0.5, 0]], "relaxed_in": "r²SCAN", "starting_structure": "a calculated one from the Materials Project"}, "values": {"formation_energy_with_its_atom_put_in_its_element_eV": 2.54, "the_same_with_no_atom_moved_eV": 2.79, "element_as": "hcp Y (space group P6_3/mmc, ferromagnetic in r²SCAN, unlike the real metal; the moments lower that metal by about 40 meV per Y atom)", "change_of_net_moment_muB": 0.0}, "ground_state": {"method": "r²SCAN", "program": "dft", "energy_above_hull_meV_per_atom": 0, "magnetic_order": "none"}, "notes_on_the_results": {"notes": ["The energy with no atom moved is rough, since it adds the gain by relaxing as found on the relaxation's coarser k-points.", "Relaxing moves the nearest atoms: 12 Al by up to 0.16 Å inwards; 8 Cu by 0.02 Å outwards.", "The final run's finer k-points raised the vacancy's energy by 0.15 eV, which is included. A learned potential (PET-OMat) gave DFT its first guess, and found no other low minimum by pushing the atoms around this vacancy."]}, "run_times": {"this_property": ["The learned potential PET-OMat, relaxations of a supercell with a vacancy (51 atoms, 1 defect position): 33 s on 16 vCPUs (AMD EPYC).", "r²SCAN relaxation in a fixed cell, 2 runs (3×3×3 k-mesh, 4 steps): 14 s (51 atoms) and 14 s (52 atoms) on 16 vCPUs (AMD EPYC).", "r²SCAN single point, 4 runs: from 8 s (13 atoms, 768 k-points) to 32 s (51 atoms, 192 k-points) on 16 vCPUs (AMD EPYC), summing to 69 s.", "r²SCAN single point, 2 runs: 8 s (13 atoms, 108 k-points) and 24 s (51 atoms, 3×3×3 k-mesh) on 4 vCPUs (AMD EPYC).", "Together these used 37 vCPU-minutes.", "Its runs, timed or not, include those on the perfect crystal, but not any shared ones behind its element's energy."]}}